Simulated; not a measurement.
{"formula": "RbNa2TaO4", "space_group": "I-42m", "property": "refractive index and optical absorption", "method": {"name": "r²SCAN by independent particles, moved to HSE06's gap, without excitons, local fields, phonons or spin–orbit coupling", "program": "dft", "known_error": "In our tests on 54 crystals with direct gaps over 1.2 eV, it missed the refractive index measured below the gap by 3% on average, while Abbe numbers were about a quarter too high, and absorption near the edge was often only half the measured."}, "notes": ["The onsets share the error of HSE06's gap. In our tests on 35 oxides of early transition metals to which it gave over 4 eV, HSE06's gap was always wider than the measured one, mostly an edge of absorption, by 1.0 eV on average.", "The remaining notes are on the crystal's structure and ground state.", "In a wide-gap oxide of Ti, V, Nb, Ta, Mo or W, the gap in r²SCAN is typically 0 to 15% below the measured edge of absorption, by our tests."], "values": {"refractive_index_at_long_wavelengths": 1.67, "electronic_permittivity": 2.81, "refractive_index_at_589_nm": 1.7, "refractive_index_at_589_nm_by_polarisation": {"across c": 1.69, "along c": 1.7}, "birefringence_at_long_wavelengths": 0.008, "birefringence_at_589_nm": 0.008, "abbe_number": 46, "onset_of_direct_absorption_at_1_per_μm_eV": 6.32, "onset_above_band_gap_eV": 0.75, "onset_of_direct_absorption_at_10_per_μm_eV": 7.27, "direct_absorption_at_589_nm_per_μm": 0, "efficiency_of_an_ideal_solar_cell_0.5_μm_thick_by_direct_absorption_percent": 0.0}, "structure": {"cell": {"a": 5.921, "c": 7.659}, "sites": [["Rb", "2a", 0, 0, 0], ["Na", "4d", 0, 0.5, 0.25], ["Ta", "2b", 0, 0, 0.5], ["O", "8i", 0.1815, 0.1815, 0.3605]], "relaxed_in": "r²SCAN", "starting_structure": "a calculated one from the Alexandria database"}, "ground_state": {"method": "r²SCAN", "program": "dft", "energy_above_hull_meV_per_atom": 35, "magnetic_order": "none"}, "notes_on_the_results": {"notes": ["Every transition is moved up by 0.97 eV, which makes the least direct gap 5.70 eV, as in HSE06. The band gap in HSE06 is 5.57 eV, and without phonons nothing is absorbed between the two.", "The transition across r²SCAN's least direct gap, at Γ, is forbidden or nearly so: its Kane energy 2|p|²/m is under 0.01 eV. The first transition at that point whose mean Kane energy is 1 eV or more lies 1.69 eV higher.", "Direct absorption that is under 1 per μm, but can still matter in a thick piece, begins at the least direct gap of 5.70 eV.", "Some polarisation reaches 1 per μm at 6.27 eV, and at 6.43 eV all of them do, a spread of 0.16 eV. By axis, it is first reached at 6.43 eV across c and 6.27 eV along c.", "Up to 13 eV, the mean ε₂, smoothed by 0.1 eV, has peaks of 6.1 at 8.1 eV, 5.0 at 8.7 eV and 5.0 at 10.0 eV."]}, "run_times": {"this_property": ["HSE06 single point with band energies (8 atoms, 75 k-points, bands at 4 k-points): 13 s on 16 vCPUs (AMD EPYC).", "r²SCAN single point with independent-particle optics (8 atoms, 5×5×5 k-mesh, 65 bands, k·p interpolation between the k-points): 35 s on 4 vCPUs (Intel Xeon).", "r²SCAN single point with independent-particle optics (8 atoms, 5×5×5 k-mesh, 1 k-point for the optics, 23 empty bands): 9 s on 4 vCPUs (Intel Xeon).", "Together these used 6.4 vCPU-minutes."]}}